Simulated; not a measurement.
{"formula": "ErPS", "space_group": "Pnma", "property": "surface energy and band edges", "of": {"face": "(0 0 1)", "termination": "2 S, with Er at 0.67 Å beneath it as cut"}, "method": {"name": "r²SCAN on a slab, with HSE06 for the band edges that are marked so", "program": "our DFT code", "known_error": "In our tests on ten faces, ionisation energies were on average 0.4 eV off in HSE06 and 0.8 in r²SCAN, and up to 1.1 and 1.7 too low (MgO), and seven faces' affinities 0.3 and 0.4 eV off on average, and up to 0.9 and 1.2; the surface energy is untested."}, "notes": ["The band edges are the crystal's own, and leave out the face's states in the gap.", "The cut breaks 14.3 Er–S (2.80 to 2.86 Å) bonds per nm², for the two new faces together.", "The band edges leave out the 4f levels of Er, which may really lie in the gap and set the ionisation energy or the affinity.", "The slab is bare and stoichiometric. A learned potential (PET-OMat) chose its cut and starting positions, from which r²SCAN relaxed it, with its middle held. A reconstruction may have been missed.", "The remaining notes are on the crystal's structure and ground state.", "Er is calculated as trivalent, with its 4f electrons held in the core, so their moment and levels are left out. Its PAW file is pslibrary's, regenerated with an added f projector that was set by agreement with VASP."], "caution": "The crystal's structure or ground state is in some doubt; see the notes after the results.", "structure": {"cell": {"a": 5.305, "b": 5.275, "c": 16.562}, "sites": [["Er", "4c", 0.0124, 0.25, 0.1464], ["Er", "4c", 0.4853, 0.25, 0.8618], ["P", "8d", 0.208, 0.5364, 0.9974], ["S", "4c", 0.009, 0.25, 0.3156], ["S", "4c", 0.4867, 0.25, 0.6889]], "relaxed_in": "r²SCAN", "starting_structure": "a calculated one from the Materials Project", "slab": {"atoms": 48, "thickness_A": 33.1, "surface_cell": {"a": 5.27, "b": 5.31, "gamma": 90.0}}}, "values": {"surface_energy_J_per_m2": 0.53, "ionisation_energy_eV": 5.67, "electron_affinity_eV": 5.34, "ionisation_energy_hse06_eV": 5.85, "electron_affinity_hse06_eV": 5.17, "gap_at_face_eV": 0.23, "empty_surface_states_below_conduction_bottom_eV": 0.1, "tensile_surface_stress_averaged_over_directions_N_per_m": 3.2, "outer_atoms_move_out_from_slab_middle_A": {"S": 0.08}}, "ground_state": {"method": "r²SCAN", "program": "our DFT code", "energy_above_hull_meV_per_atom": 0, "magnetic_order_without_4f_moments": "none"}, "notes_on_the_results": {"notes": ["The remaining notes are on the crystal's structure and ground state.", "Learned potentials relaxed some other structures of this formula and put them higher, and DFT didn't calculate them, so one may still be lower.", "In r²SCAN, a gap as narrow as this crystal's is often half the real one, or less."]}, "run_times": {"this_property": ["The learned potential PET-OMat, first guess at the structure, which DFT may not use (24 atoms): 8 s on 4 vCPUs (AMD EPYC).", "The learned potential PET-OMat, screening and relaxations of candidate slabs, 3 runs (at most 128 atoms): from 58 s (1 face) to 2.3 min (12 faces) on 16 vCPUs, summing to 4.6 min.", "Our DFT code, r²SCAN relaxation in a fixed cell, 7 runs (cell with vacuum): from 17 s (24 atoms, 25 k-points, 5 steps) to 2.3 min (72 atoms, 21 k-points, 6 steps) on 16 vCPUs (Intel Xeon), summing to 9.1 min.", "Our DFT code, r²SCAN single point, 2 runs (24 atoms, cell with vacuum): 42 s (16 k-points) and 54 s (36 k-points) on 4 vCPUs (Intel Xeon).", "Our DFT code, r²SCAN single point, 11 runs: from 15 s (24 atoms, 108 k-points) to 2.6 min (72 atoms, 44 k-points, cell with vacuum) on 16 vCPUs, summing to 10 min.", "Our DFT code, r²SCAN single point with band energies, 2 runs (cell with vacuum): 2.6 min (48 atoms, 36 k-points, bands at 28 k-points) and 3.2 min (96 atoms, 12 k-points, bands at 18 k-points) on 16 vCPUs (Intel Xeon).", "Our DFT code, r²SCAN single point with band energies, 2 runs (24 atoms, bands at 1 k-point): 27 s (36 k-points) and 34 s (50 k-points) on 4 vCPUs (Intel Xeon).", "Our DFT code, HSE06 single point with band energies (24 atoms, 36 k-points, bands at 4 k-points): 3.3 min on 32 vCPUs (AMD EPYC).", "Our DFT code, HSE06 single point, 2 runs (cell with vacuum): 6.0 min (24 atoms, 16 k-points) and 1.9 h (48 atoms, 8 k-points) on 16 vCPUs (Intel Xeon).", "Our DFT code, HSE06 single point (72 atoms, 4 k-points, cell with vacuum): 28 min on 32 vCPUs (Intel Xeon).", "Together these used 57 vCPU-hours.", "These runs were for 3 cuts of its faces together."]}}